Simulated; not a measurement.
{"formula": "Au2P3", "space_group": "C2/m", "property": "electron–phonon coupling and superconductivity", "method": {"name": "An attempt at harmonic phonons and their coupling to the electrons by linear response in r²SCAN, without spin–orbit coupling, and then at the isotropic Eliashberg equations, with an assumed μ* of 0.13, the conventional value (arXiv:cond-mat/9604124), which we take at the phonons' root mean square energy", "program": "dft"}, "notes": ["The DFT code relaxed the crystal again in r²SCAN, where its volume is the same. Linear response gave its harmonic phonons and their coupling to the electrons, on a mesh that stands for a supercell 11 Å wide. The electrons' smearing of 0.4 eV, with which the phonons were calculated, can hide a weak charge-density wave. For the sums over the Fermi surface, the phonons and their coupling were interpolated onto a much denser mesh.", "Spin–orbit coupling is left out, which may matter with Au."], "caution": "Some of these results are doubtful; see the notes after them.", "structure": {"cell": {"a": 5.892, "b": 14.453, "c": 4.736, "beta": 107.67}, "sites": [["Au", "4e", 0.25, 0.25, 0], ["Au", "4h", 0, 0.1099, 0.5], ["P", "4i", 0.318, 0, 0.0327], ["P", "8j", 0.1714, 0.378, 0.6789]], "relaxed_in": "r²SCAN", "starting_structure": "a measured one from the Crystallography Open Database"}, "values": {"electron_phonon_coupling_lambda": null, "superconducting_temperature_K": null}, "ground_state": {"method": "r²SCAN", "program": "dft", "energy_above_hull_meV_per_atom": 0, "magnetic_order": "none"}, "notes_on_the_results": {"notes": ["No value is given. It is a semimetal or a poor metal, with a plasma energy of 0.6 eV in r²SCAN, whose few carriers depend too much on the functional and the mesh.", "The run's numbers follow all the same. They may be far off.", "Coupling: λ = 0.02, with 0.02 states per eV per atom at r²SCAN's Fermi level. The phonons that couple have a logarithmic mean of 6.6 meV and a root mean square of 19.6 meV, so λ⟨ω²⟩ = 6 meV². That product goes inversely as the mass of the atoms that move, so it weighs light atoms most, and compares the strength of scattering only between crystals of like masses. The highest phonon is 61.0 meV.", "Phonons under 6.8 meV give half of λ. By wavevector, the 3% of the zone that couples most strongly gives half. The three lowest of the 30 branches give 42%. By the atoms that move, Au gives 0.01 and P gives 0.00.", "Transition: the isotropic Eliashberg equations give none down to 0.1 K with an assumed repulsion of μ* = 0.13, or even 0.10.", "The coupling makes the electrons 1 + λ = 1.02 times as heavy, and with that their heat capacity over the temperature is γ = 0.19 mJ/(mol K²) per formula unit. The bands alone give a plasma energy of E = 0.6 eV and a Fermi speed of v = 0.43 × 10⁶ m/s, in the mean over directions. With no isotropic transition, no gap, penetration depth or coherence length is given.", "With an eighth of the points on the mesh for the Fermi surface, λ comes out 15% higher. The density of states on the mesh for the Fermi surface is 13% below the converged one, so λ is probably about as much too low. The figure that is given for the states at the Fermi level is the converged one, and not the mesh's. The phonons' own mesh wasn't refined. At q = (0, 1, 0), q = (0, 1, 0.5), q = (0.5, 0.5, 0) and q = (0.5, 0.5, −0.5) in the reciprocal axes of the cell that is given, where a distortion would double the primitive cell, the phonons are merely interpolated, so an instability there could be missed.", "The remaining notes are on the crystal's structure and ground state.", "The ground state's bands, in r²SCAN, touch or overlap only slightly, and that functional can close a real gap."], "on_the_method": {"known_error": "In our tests on 39 superconductors it gave 0.3 to 5.5 times the measured transition temperature, and typically 1.3 times, on 20 its λ was typically 1.5 times the value inferred from experiment, and a few metals that hardly superconduct, or don't, got transitions of up to 12 K. Those runs had passed the checks that this one failed."}}, "run_times": {"this_property": ["r²SCAN single point, 2 runs (10 atoms): 8 s (48 k-points) and 20 s (256 k-points) on 4 vCPUs (Intel Xeon).", "r²SCAN single point (10 atoms, 525 k-points): 16 s on 16 vCPUs (Intel Xeon).", "r²SCAN relaxation (10 atoms, 240 k-points, 2 steps): 8 s on 16 vCPUs (AMD EPYC).", "r²SCAN DFPT electron–phonon coupling with its ground state, Boltzmann resistivity and Eliashberg equations (10 atoms, 162 k-points, 6-point q-mesh, 3,072-point fine k- and q-mesh): 38 min on 60 vCPUs (Intel Xeon).", "Together these used 38 vCPU-hours."]}}